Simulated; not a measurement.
{"formula": "La3AgSnS7", "space_group": "P6_3", "property": "surface energy and band edges", "of": {"face": "(1 0 -1 0)", "termination": "half a plane of Ag, with 2 S at 0.89 Å beneath it as cut"}, "method": {"name": "r²SCAN on a slab, with HSE06 for the band edges that are marked so", "program": "dft", "known_error": "In our tests on ten faces, ionisation energies were on average 0.4 eV off in HSE06 and 0.8 in r²SCAN, and up to 1.1 and 1.7 too low (MgO), and seven faces' affinities 0.3 and 0.4 eV off on average, and up to 0.9 and 1.2; the surface energy is untested."}, "notes": ["The cut leaves half of one plane on each side, and a face that ends in a whole plane can have very different values.", "The cut breaks 9.5 La–S (2.94 to 3.13 Å) and 3.2 Ag–S (2.46 Å) bonds per nm², besides 6.3 Ag–La (3.32 Å) and 3.2 Ag–Ag (3.02 Å) contacts, for the two new faces together.", "The slab is bare and stoichiometric. A learned potential (PET-OMat) chose its cut and starting positions, from which r²SCAN relaxed it, with its middle held. A reconstruction may have been missed.", "The values leave out spin–orbit coupling.", "The remaining notes are on the crystal's structure and ground state.", "r²SCAN puts Cu's and Ag's filled d levels too high, so such a compound's gap is typically 0.6 to 1.1 eV too narrow, and can close."], "structure": {"cell": {"a": 10.486, "c": 6.049}, "sites": [["Ag", "2a", 0, 0, 0], ["La", "6c", 0.1311, 0.359, 0.0654], ["Sn", "2b", "1/3", "2/3", 0.6435], ["S", "2b", "1/3", "2/3", 0.2541], ["S", "6c", 0.0953, 0.5788, 0.8108], ["S", "6c", 0.1003, 0.2664, 0.5392]], "relaxed_in": "r²SCAN", "starting_structure": "a calculated one from the Materials Project", "slab": {"atoms": 72, "thickness_A": 27.2, "surface_cell": {"a": 6.05, "b": 10.49, "gamma": 90.0}}}, "values": {"surface_energy_J_per_m2": 0.67, "ionisation_energy_eV": 5.22, "electron_affinity_eV": 2.81, "ionisation_energy_hse06_eV": 5.53, "electron_affinity_hse06_eV": 2.56, "gap_at_face_eV": 2.4, "tensile_surface_stress_averaged_over_directions_N_per_m": 0.8, "outer_atoms_move_out_from_slab_middle_A": {"Ag": -0.19}}, "ground_state": {"method": "r²SCAN", "program": "dft", "energy_above_hull_meV_per_atom": 0, "magnetic_order": "none"}, "notes_on_the_results": {"notes": ["Another cut of this face gives 0.6 J/m²."]}, "run_times": {"this_property": ["The learned potential PET-OMat, first guess at the structure, which DFT may not use (24 atoms): 8 s on 4 vCPUs (Intel Xeon).", "The learned potential PET-OMat, screening and relaxations of candidate slabs, 4 runs (at most 128 atoms): from 1.9 min (1 face) to 10 min (13 faces) on 16 vCPUs (AMD EPYC), summing to 17 min.", "r²SCAN relaxation in a fixed cell, 11 runs (cell with vacuum): from 17 s (48 atoms, 4 k-points, 6 steps) to 2.0 min (72 atoms, 3 k-points, 6 steps) on 16 vCPUs, summing to 9.9 min.", "r²SCAN single point, 24 runs: from 8 s (48 atoms, 4 k-points, cell with vacuum) to 6.3 min (96 atoms, 30 k-points, cell with vacuum) on 16 vCPUs, summing to 40 min.", "r²SCAN single point, 7 runs: from 28 s (24 atoms, 16 k-points) to 66 s (48 atoms, 2 k-points, cell with vacuum) on 4 vCPUs (Intel Xeon), summing to 6.3 min.", "r²SCAN single point (144 atoms, 18 k-points, cell with vacuum): 6.3 min on 32 vCPUs (Intel Xeon).", "r²SCAN single point with band energies, 5 runs (72 atoms, cell with vacuum): from 70 s to 5.2 min (both of those: 8 k-points, bands at 10 k-points) on 16 vCPUs, summing to 18 min.", "r²SCAN single point with band energies, 2 runs (24 atoms, bands at 1 k-point): 41 s (16 k-points) and 52 s (36 k-points) on 4 vCPUs (Intel Xeon).", "HSE06 single point with band energies (24 atoms, 36 k-points, bands at 5 k-points): 58 s on 32 vCPUs (AMD EPYC).", "HSE06 single point, 5 runs (48 atoms, cell with vacuum): from 87 s (2 k-points) to 2.9 min (4 k-points) on 16 vCPUs (Intel Xeon), summing to 11 min.", "Together these used 30 vCPU-hours.", "These runs were for 8 cuts of its faces together."]}}